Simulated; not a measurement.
{"formula": "K3La2PaSe6", "space_group": "C2/m", "property": "orbital make-up of the electronic states", "method": {"name": "r²SCAN+rVV10, with Löwdin's projections of the states", "program": "our DFT code", "known_error": "In our tests on 61 crystals, our DFT code and VASP agreed within 0.05 eV on a centre and 1 point on a share nine times in ten, but another choice of orbitals often changes a share by 10 to 60% of itself, and typically moves a centre by 0.1 eV, or by 0.3 for an early metal's d and 0.7 for a metal's p."}, "notes": ["Our DFT code projects the states on free atoms' orbitals, made orthogonal by Löwdin's method, and our own script averages over energy, so counts and shares are approximate.", "A shell's centre is the mean energy of the middle 80% of its filled states, over all its element's atoms, and its marks are the means around their 10% and 90% points. Its count includes its share of the bonds, so a formally empty shell has one too.", "Energies are from the Fermi level, and states are counted down to −12 eV, or −17 for K 3p, La 5d, Pa 6d and Se 4p. A shell may have gaps between its marks, so its centre is a mean and needn't be a level. Weight in a distant band can pull a mark far out, and the centre too.", "In reality the 5f states of Pa are much changed by spin–orbit coupling and by correlation, which are left out, so their figures are only a rough guide.", "Densities of states are of both spins, and are converged to about 5%, except beside narrow peaks and in dips. Those at the Fermi level are averaged over about 0.1 eV, so beside a steep edge they take in its tail.", "The empty d shell of K isn't projected on, though those of Ca, Sr and Ba are. So the other atoms' figures take in part of that weight, and can read up to about a fifth higher than they would beside one of those three.", "The rest of the states lies in shells that aren't named, such as most elements' outer s, or in no orbital, as between the atoms. Most metals' empty p shells aren't projected on, so their neighbours' counts and shares take in part of that weight.", "The d shells of La and Pa are wide enough to take in part of the neighbours' states, so their weight in the filled states and at the Fermi level can be too high.", "The f shell of La is empty in the free atom, so its count is mixed in from other states, and its weight in the filled states and at the Fermi level depends much on the projection.", "These states are calculated without spin–orbit coupling, which would split Se 4p.", "The remaining notes are on the crystal's structure and ground state.", "Few compounds of Pa have been made, so a missing competing phase is likelier than usual.", "A partly filled 5f shell has several states in r²SCAN, and a calculation can end in one that is up to 0.1 eV per atom above the lowest, with another gap and another ranking of the magnetic orders.", "r²SCAN puts the filled 5f levels of protactinium too high and the empty ones too low, which can close a gap.", "r²SCAN+rVV10 can give a metal moments that are too large, or that the real one lacks, and can choose the wrong order."], "caution": "The crystal's structure or ground state is in some doubt; see the notes after the results.", "structure": {"cell": {"a": 7.535, "b": 13.066, "c": 7.967, "beta": 108.4}, "sites": [["K", "2a", 0, 0, 0], ["K", "4g", 0, 0.3308, 0], ["La", "4h", 0, 0.165, 0.5], ["Pa", "2d", 0, 0.5, 0.5], ["Se", "4i", 0.2501, 0, 0.7176], ["Se", "8j", 0.2331, 0.3376, 0.7158]], "relaxed_in": "r²SCAN+rVV10", "starting_structure": "a calculated one from the Alexandria database"}, "values": {"filled_shells": {"K 3p": {"electrons_per_atom": 6.0, "centre_eV": -15.4, "lower_mark_eV": -15.5, "upper_mark_eV": -15.2}, "La 5d": {"electrons_per_atom": 1.8, "centre_eV": null, "lower_mark_eV": null, "upper_mark_eV": -1.8}, "La 4f": {"electrons_per_atom": 0.2, "centre_eV": -3.28, "lower_mark_eV": -4.2, "upper_mark_eV": -1.9}, "Pa 6d": {"electrons_per_atom": 2.3, "centre_eV": null, "lower_mark_eV": null, "upper_mark_eV": -3.0}, "Pa 5f": {"electrons_per_atom": 1.9, "centre_eV": -1.11, "lower_mark_eV": -3.5, "upper_mark_eV": -0.1}, "Se 4p": {"electrons_per_atom": 4.7, "centre_eV": -3.81, "lower_mark_eV": -4.7, "upper_mark_eV": -3.1}}, "states_at_the_fermi_level_per_eV_per_atom": 0.48, "mean_states_per_eV_per_atom_in_ranges_from_the_fermi_level": {"−1.5 to 0 eV": 0.11, "−0.3 to 0 eV": 0.27, "0 to 0.3 eV": 0.46, "0 to 1.5 eV": 2.03}, "shares_at_the_fermi_level_percent": {"Pa 5f": 47, "La 5d": 28, "Pa 6d": 9, "Se 4p": 6, "La 4f": 3, "the rest": 7}, "states_at_the_fermi_level_per_eV_per_atom_of_its_element": {"La 5d": 0.79, "La 4f": 0.084, "Pa 6d": 0.52, "Pa 5f": 2.71, "Se 4p": 0.058}}, "ground_state": {"method": "r²SCAN+rVV10", "program": "our DFT code", "energy_above_hull_meV_per_atom": 26, "magnetic_order": "antiferromagnetic"}, "notes_on_the_results": {"notes": ["Part of La 5d lies far down, among the s bands, which pull its lower mark down to −11.5 eV, and can pull its centre too, which comes out at −4.53 eV, so neither is given as a value.", "Part of Pa 6d lies far down, among the s bands, which pull its lower mark down to −13.8 eV, and can pull its centre too, which comes out at −5.20 eV, so neither is given as a value.", "Within 1.5 eV of the Fermi level the density of states, per eV and atom and averaged over about 0.1 eV, is highest (6.52) at +1.35 eV. Unaveraged, it is under 0.002, as in a gap or a very light band, from about −2.77 to −0.57 eV.", "The remaining notes are on the crystal's structure and ground state.", "The ground state's moments on protactinium are the spins alone, without the orbital moments that spin–orbit coupling brings. The real moments on protactinium, and their order, may be quite different, or they may vanish."]}, "run_times": {"this_property": ["Our DFT code, r²SCAN+rVV10 single point with density of states (24 atoms, 108 k-points, 500-point k-mesh for the density of states, spin-polarised): 18 min on 16 vCPUs (Intel Xeon)."]}}